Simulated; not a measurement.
{"formula": "Cs2Hg3Ti2S8", "space_group": "P-1", "property": "electric field gradients and quadrupole couplings", "method": {"name": "r²SCAN+rVV10", "program": "dft", "known_error": "These runs use's own PAW data, which differ from the ground state's."}, "notes": ["The gradients are for atoms at rest. Vzz is the tensor's principal value of largest size. A coupling is the size of eQVzz/h, for the isotope's tabulated quadrupole moment Q (Stone, IAEA, INDC(NDS)-0833, 2021). A site's number counts its element's sites in the structure's order.", "Spin–orbit coupling is left out, which can move the gradients at and beside Hg. In our tests it moved some heavy elements' by next to nothing, and Bi's in Bi₂Se₃ by over half.", "The remaining notes are on the crystal's structure and ground state.", "The gap in r²SCAN+rVV10 is typically 20 to 30% too narrow, by our tests."], "structure": {"cell": {"a": 6.545, "b": 7.853, "c": 8.925, "alpha": 105.82, "beta": 93.69, "gamma": 107.84}, "sites": [["Cs", "2i", 0.392, 0.5481, 0.7583], ["Hg", "1a", 0, 0, 0], ["Hg", "2i", 0.2189, 0.9321, 0.5935], ["Ti", "2i", 0.2318, 0.8447, 0.2373], ["S", "2i", -0.0152, 0.7, 0.0097], ["S", "2i", 0.1855, 0.6423, 0.3804], ["S", "2i", 0.2068, 0.1252, 0.3771], ["S", "2i", 0.4411, 0.1107, 0.8481]], "relaxed_in": "r²SCAN+rVV10", "starting_structure": "a calculated one from the Open Quantum Materials Database"}, "values": {"sites": {"Cs": {"Vzz_1e21_V_per_m2": -3.89, "asymmetry": 0.27, "isotope": "133Cs", "quadrupole_coupling_size_MHz": 0.322, "highest_NQR_line_MHz": 0.069}, "Hg1": {"Vzz_1e21_V_per_m2": -65.5, "asymmetry": 0.09, "Vzz_axis": "towards a neighbouring S", "isotope": "201Hg", "quadrupole_coupling_size_MHz": 613, "highest_NQR_line_MHz": 307}, "Hg2": {"Vzz_1e21_V_per_m2": -35.6, "asymmetry": 0.43, "Vzz_axis": "at 16° to its shortest bond (to S)", "isotope": "201Hg", "quadrupole_coupling_size_MHz": 333, "highest_NQR_line_MHz": 172}, "Ti": {"Vzz_1e21_V_per_m2": 1.27, "asymmetry": 0.75, "isotope": "49Ti", "quadrupole_coupling_size_MHz": 7.58, "highest_NQR_line_MHz": 1.53}, "S1": {"Vzz_1e21_V_per_m2": 13.2, "asymmetry": 0.12, "isotope": "33S", "quadrupole_coupling_size_MHz": 22.2, "highest_NQR_line_MHz": 11.1}, "S2": {"Vzz_1e21_V_per_m2": 11.1, "asymmetry": 0.14, "isotope": "33S", "quadrupole_coupling_size_MHz": 18.7, "highest_NQR_line_MHz": 9.38}, "S3": {"Vzz_1e21_V_per_m2": -4.94, "asymmetry": 0.38, "isotope": "33S", "quadrupole_coupling_size_MHz": 8.29, "highest_NQR_line_MHz": 4.24}, "S4": {"Vzz_1e21_V_per_m2": 11.8, "asymmetry": 0.22, "isotope": "33S", "quadrupole_coupling_size_MHz": 19.8, "highest_NQR_line_MHz": 9.97}}}, "ground_state": {"method": "r²SCAN+rVV10", "program": "dft", "energy_above_hull_meV_per_atom": 35, "magnetic_order": "none"}, "notes_on_the_results": {"notes": ["We haven't compared a gradient at Hg1 and Hg2 with measurement, so the known error doesn't cover it."]}, "run_times": {"this_property": ["r²SCAN+rVV10 single point with electric field gradients (15 atoms, 112 k-points): 54 s on 4 vCPUs (Intel Xeon)."]}}